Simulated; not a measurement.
{"formula": "HfZr3N2", "space_group": "P-3m1", "property": "plasma frequency and Fermi velocity", "method": {"name": "r²SCAN", "program": "The DFT code and BoltzTraP2 26.3.1", "known_error": "In our tests on 28 metals, its plasma frequencies missed the measured ones by 13% in the median and were mostly too high, most of all in the magnets Fe and FeSn, at 1.7 and 2.6 times the measured."}, "notes": ["BoltzTraP2 interpolated the bands from 968 irreducible k-points. The sums over the Fermi surface are at 300 K, without spin–orbit coupling. The plasma frequency is Drude's, unscreened. All electrons are taken to have one mean free path λ, which isn't calculated. Correlations that make electrons heavier are left out.", "These are the figures of the magnetic order that is given, and can change much with that order."], "caution": "The crystal's structure or ground state is in some doubt; see the notes after the results.", "structure": {"cell": {"a": 6.531, "c": 5.241}, "sites": [["Hf", "2d", "1/3", "2/3", 0.233], ["Zr", "6i", 0.1665, 0.8335, 0.7535], ["N", "1a", 0, 0, 0], ["N", "3e", 0.5, 0, 0]], "relaxed_in": "r²SCAN", "starting_structure": "a calculated one from the Alexandria database"}, "values": {"plasma_frequency_eV": 3.05, "rms_fermi_velocity_1e5_m_per_s": 2.88, "resistivity_times_mean_free_path_1e-16_ohm_m2": 16.9, "lowest_plasma_frequency_eV": 2.98, "highest_plasma_frequency_eV": 3.2, "resistivity_times_mean_free_path_along_best_axis_1e-16_ohm_m2": 14.7, "resistivity_times_mean_free_path_along_worst_axis_1e-16_ohm_m2": 18.3, "spin_polarisation_of_current_percent": 5}, "ground_state": {"method": "r²SCAN", "program": "dft", "energy_above_hull_meV_per_atom": 29, "magnetic_order": "ferromagnetic", "kind_of_order_is_decided_in_this_method": false}, "notes_on_the_results": {"notes": ["The plasma frequency is 2.98 eV in the ab plane and 3.20 along c, with a root mean square of 3.05.", "The resistivity times λ is 18.3 × 10⁻¹⁶ Ω m² in the ab plane and 14.7 along c, with a harmonic mean of 16.9.", "The mean plasma frequency is 2.21 eV for the majority spin and 2.11 eV for the minority spin, which add in squares. In these sums the two spins have 0.28 and 0.42 states per eV and atom, with root-mean-square velocities of 3.31 and 2.56 × 10⁵ m/s. With one relaxation time, the current's spin polarisation is 5%, in favour of the majority spin.", "The remaining notes are on the crystal's structure and ground state.", "The magnetic order is undecided, since the lowest states are too close to rank with confidence. DFT often gives a metal weak moments that the real one lacks, so this one's may not be real."]}, "run_times": {"this_property": ["r²SCAN single point with band energies, 8 runs (12 atoms, 576 k-points, spin-polarised): from 17 s (bands at 53 k-points) to 41 s (bands at 320 k-points) on 16 vCPUs (AMD EPYC), summing to 4.5 min.", "BoltzTraP2, band interpolation and Boltzmann transport, 4 runs (12 atoms): from 5 s (12 bands, 53 irreducible k-points) to 11 s (13 bands, 968 irreducible k-points) on 4 vCPUs (AMD EPYC), summing to 28 s.", "Together these used 74 vCPU-minutes."]}}